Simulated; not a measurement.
{"reaction": "Zr(OMe)4 → ZrH(OMe)3 + HCHO", "what": "β-Hydride elimination from OMe in tetramethoxozirconium, in the gas", "ligands": {"OMe": "methoxo"}, "about": "Each species is calculated as one uncharged molecule in vacuum, in its lowest form found, whatever its form in a real solid, liquid or vapour. Molecules are chosen to fill series, and some have never been made.", "series": ["β-Hydride elimination from OMe in M(OMe)4, in the gas", "β-Hydride elimination from X in Zr(OMe)3X, in the gas", "β-Hydride elimination from X in ZrX4, in the gas", "β-Hydride elimination from OMe in Zr(OMe)Z3, in the gas"], "method": {"program": "The DFT code, in Gaussian basis sets, with all electrons and scalar relativity (X2C).", "structures": "Shapes, conformers and spins were searched with the learned potential OrbMol-v2. The lowest few of each spin were then relaxed in PBE0-D3(BJ), which also gave the harmonic vibrations. That used x2c-TZVPPall on C and H, and the energies' basis on other atoms.", "energies": "Single points on those structures, each with a search for lower electronic states, in x2c-TZVPPall (quadruple zeta from K on) with added diffuse functions, and with no counterpoise correction. Open shells are unrestricted, and so is a singlet where that lowers it. Each species has the spin that is lowest in ωB97M-V, which is the main method. ωB97M(2) is a double hybrid.", "CCSD(T)": "On restricted Hartree–Fock orbitals, in x2c-TZVPPall, plus MP2's change on going to x2c-QZVPPall with added diffuse functions. Hf to Hg instead have cc-pwCVTZ-PP and cc-pwCVQZ-PP, with core potentials. The valence is correlated, with any shells just under it, and the rest is frozen. It isn't extrapolated to a complete basis.", "thermal_terms": "An ideal gas at 1 bar, of rigid rotors with PBE0-D3(BJ)'s unscaled harmonic vibrations. The entropy of modes under about 100 cm⁻¹ is damped by Grimme's formula. Only one conformer counts, so entropies and free energies of floppy molecules are rough. All the methods share these terms, and the spin–orbit shift.", "charges_and_bond_orders": "Intrinsic charges and spin populations come from the DFT code's own form of intrinsic atomic orbitals, and bond orders are Wiberg–Mayer indices in similar orbitals.", "spin_orbit_coupling": "Its shift is that of self-consistent two-component PBE0, in a triple-zeta basis with spin–orbit core potentials on heavy atoms. A light degenerate radical has its first-order lowering instead, and a free F, Cl or Br atom has its hydride's shift plus that lowering (an atom's from the DFT code's built-in PBE atom)."}, "check_against_measurements": "This kind of step is unchecked, as the check had no such case. On 16 measured enthalpies of reductive elimination (of H2, CH4, SiH4 or a halogen, mostly from groups 13 and 14), ωB97M-V is off by a mean of 11 kJ/mol (3.7%), and passes the marks that were set beforehand.", "check_of_the_search": "Of 139 random reactions that were searched again, with 2.5 times the effort and other random starts, 0 of 263 species and 2 of 32 saddles came out over 4 kJ/mol lower. The largest fall in a barrier was 41 kJ/mol (13%). The reaction enthalpies moved by a mean of 0.1 kJ/mol (0.04%). That leaves out 1 whose repeat hadn't ended.", "products_less_reactants": {"enthalpy_at_298_K_kJ_per_mol": {"ωB97M-V": 249.1, "PBE0-D3(BJ)": 259.3, "r²SCAN-D4": 259.0, "ωB97M(2)": 250.2, "CCSD(T)": 249.3}, "agreement": "The 5 values agree on its sign. They span 10 kJ/mol, or 4% of ωB97M-V's.", "its_parts_kJ_per_mol": {"ωB97M-V electronic energy": 270.5, "spin–orbit shift": 0.0, "PBE0-D3(BJ) zero-point energy": -21.6, "heating to 298 K": 0.2}, "PBE0-D3(BJ)_entropy_at_298_K_J_per_mol_K": 159, "ωB97M-V_Gibbs_energy_at_1_bar_kJ_per_mol": {"298 K": 202, "500 K": 166, "700 K": 129}, "D3(BJ)_dispersion's_part_of_PBE0's_value_kJ_per_mol": 5.8}, "barrier": {"path": "One step, in the reactant's spin, in which a hydrogen moves from the ligand's β carbon to the centre, through a four-membered ring. No other mechanism was searched, and one may be faster.", "search": "It's the lowest found in 40 tries with the learned potential OrbMol-v2, refined in PBE0-D3(BJ). Only the potential's own saddle, which lies close by, was followed downhill to both sides.", "check_against_measurements": "This reaction counts as unchecked, as the check had too few cases like it. A check on 9 measured activation energies (of β-hydride elimination from alkyls of B, Al and Ga, and of the decay of SiH4, Si2H6 and GeH4) missed its marks, as only 5 gave a saddle in PBE0. With ωB97M-V added for such saddles, 9 of the same cases give one, and ωB97M-V is off by a mean of 10 kJ/mol (6.3%), and most on Si2H6, whose saddle lies under its products. Its changes between like molecules are 83% off, and too few are clear for a verdict.", "notes": ["In enthalpy the saddle lies below the separate products, so parting those takes more than this barrier."], "from_the_separate_reactants_to_the_saddle_without_tunnelling": {"enthalpy_at_298_K_kJ_per_mol": {"ωB97M-V": 228.1, "PBE0-D3(BJ)": 240.2, "r²SCAN-D4": 232.8, "ωB97M(2)": 230.6, "CCSD(T)": 229.9}, "agreement": "The 5 values agree on its sign. They span 12 kJ/mol, or 5% of ωB97M-V's.", "its_parts_kJ_per_mol": {"ωB97M-V electronic energy": 246.4, "spin–orbit shift": 0.0, "PBE0-D3(BJ) zero-point energy": -16.6, "heating to 298 K": -1.6}, "PBE0-D3(BJ)_entropy_at_298_K_J_per_mol_K": 12, "ωB97M-V_Gibbs_energy_at_1_bar_kJ_per_mol": {"298 K": 225, "500 K": 220, "700 K": 214}, "D3(BJ)_dispersion's_part_of_PBE0's_value_kJ_per_mol": -4.2}, "saddle_in_PBE0-D3(BJ)": {"imaginary_wavenumber_cm⁻¹": 227, "breaking": [{"bond": "C–H", "length_Å": 2.493, "order": 0.05}, {"bond": "Zr–O", "length_Å": 2.558, "order": 0.16}], "forming": [{"bond": "Zr–H", "length_Å": 1.91, "order": 0.73}], "moving_hydrogen's_intrinsic_charge_e": -0.39, "centre's_intrinsic_charge_e": 1.46, "atoms_Å": "Zr 0.000 0.000 0.000; C -1.829 -0.577 2.643; O -1.155 -0.077 1.539; H -1.962 -1.661 2.562; H -1.277 -0.365 3.565; H -2.817 -0.114 2.727; C -0.826 -2.738 -1.136; O -0.760 -2.442 0.034; H -0.003 -2.536 -1.837; H -1.707 -3.262 -1.540; H -0.924 -0.299 -1.645; C 2.789 -1.714 0.177; O 1.713 -0.882 -0.088; H 3.385 -1.869 -0.729; H 2.453 -2.693 0.540; H 3.444 -1.276 0.938; C 0.660 3.211 -0.281; O 0.383 1.856 -0.226; H 1.740 3.389 -0.240; H 0.279 3.641 -1.213; H 0.192 3.740 0.556"}}, "rates": {"method": "Transition-state theory for this one path, with no tunnelling or recrossing. It's capped where the step or its reverse would outrun the collisions of hard spheres 5 Å across. It's the forward rate alone, in the high-pressure limit, so a small molecule at a reactor's pressure can be far slower, and a surface far faster. The rates aren't checked against measurements, and an error of 10 kJ/mol changes one 8-fold at 300 °C. The methods share their entropies, whose error can be tenfold too, and isn't in the spread.", "200 °C": {"log10_of_the_rate_per_s": {"ωB97M-V": -11.3, "PBE0-D3(BJ)": -12.7, "r²SCAN-D4": -11.9, "ωB97M(2)": -11.6, "CCSD(T)": -11.5}, "spread_across_methods_in_powers_of_ten": 1.3, "in_ωB97M-V": {"set_by": "the saddle", "ΔH_kJ_per_mol": 228, "log10_of_the_prefactor_of_exp(−ΔH/RT)_per_s": 13.8}}, "300 °C": {"log10_of_the_rate_per_s": {"ωB97M-V": -6.8, "PBE0-D3(BJ)": -7.9, "r²SCAN-D4": -7.2, "ωB97M(2)": -7.0, "CCSD(T)": -6.9}, "spread_across_methods_in_powers_of_ten": 1.1, "in_ωB97M-V": {"set_by": "the saddle", "ΔH_kJ_per_mol": 228, "log10_of_the_prefactor_of_exp(−ΔH/RT)_per_s": 14.0}}, "400 °C": {"log10_of_the_rate_per_s": {"ωB97M-V": -3.6, "PBE0-D3(BJ)": -4.5, "r²SCAN-D4": -3.9, "ωB97M(2)": -3.7, "CCSD(T)": -3.7}, "spread_across_methods_in_powers_of_ten": 0.9, "in_ωB97M-V": {"set_by": "the saddle", "ΔH_kJ_per_mol": 228, "log10_of_the_prefactor_of_exp(−ΔH/RT)_per_s": 14.2}}}, "species": [{"species": "Zr(OMe)4", "name": "tetramethoxozirconium", "formula": "C4H12O4Zr", "spin": "singlet", "starts_relaxed": {"by the learned potential": 32, "by DFT, until clearly higher": 1}, "in_PBE0-D3(BJ)": {"bonds_to_the_centre": [{"ligand": "OMe", "count": 4, "distances_Å": {"Zr–O": 1.925}, "bond_order": 0.95, "relaxed_force_constant_N_per_m": 377, "ligand's_intrinsic_charge_e": -0.4}], "angles_degrees": {"O–Zr–O": [109, 110]}, "centre's_charge_e": {"intrinsic": 1.61, "Bader": 2.65}, "dipole_moment_D": 0.03, "highest_filled_level_eV": -7.53, "orbital_gap_eV": 7.26, "zero_point_energy_kJ_per_mol": 433.3, "entropy_at_298_K_J_per_mol_K": 524, "strongest_harmonic_infrared_bands_[cm⁻¹,km/mol]": [[217, 103], [521, 440], [1214, 2109], [3001, 506], [3067, 322]], "atoms_Å": "Zr 0.000 0.000 0.000; C -1.742 -0.353 2.793; O -1.010 -0.211 1.626; H -2.672 -0.900 2.606; H -1.169 -0.903 3.548; H -2.002 0.626 3.211; C -1.536 -1.560 -2.483; O -0.898 -0.911 -1.440; H -0.898 -2.345 -2.902; H -2.468 -2.024 -2.142; H -1.782 -0.857 -3.287; C 3.031 -1.268 0.408; O 1.761 -0.743 0.234; H 3.212 -2.089 -0.294; H 3.156 -1.656 1.424; H 3.796 -0.502 0.240; C 0.242 3.221 -0.722; O 0.145 1.873 -0.421; H 1.284 3.504 -0.905; H -0.339 3.462 -1.619; H -0.137 3.833 0.103"}}, {"species": "ZrH(OMe)3", "name": "hydridotrimethoxozirconium", "formula": "C3H10O3Zr", "spin": "singlet", "starts_relaxed": {"by the learned potential": 32, "by DFT, until clearly higher": 1}, "in_PBE0-D3(BJ)": {"bonds_to_the_centre": [{"ligand": "H", "count": 1, "distances_Å": {"Zr–H": 1.874}, "bond_order": 0.83, "relaxed_force_constant_N_per_m": 151, "ligand's_intrinsic_charge_e": -0.36}, {"ligand": "OMe", "count": 3, "distances_Å": {"Zr–O": 1.913}, "bond_order": 1.01, "relaxed_force_constant_N_per_m": 387, "ligand's_intrinsic_charge_e": -0.37}], "angles_degrees": {"H–Zr–O": [106], "O–Zr–O": [113]}, "centre's_charge_e": {"intrinsic": 1.47, "Bader": 2.5}, "dipole_moment_D": 2.9, "highest_filled_level_eV": -7.35, "orbital_gap_eV": 7.01, "zero_point_energy_kJ_per_mol": 341.6, "entropy_at_298_K_J_per_mol_K": 464, "strongest_harmonic_infrared_bands_[cm⁻¹,km/mol]": [[582, 430], [1206, 1340], [1632, 380], [3012, 315], [3082, 199]], "atoms_Å": "Zr 0.000 0.000 0.000; H -0.696 -1.569 -0.754; C 2.062 -0.812 2.438; O 1.179 -0.575 1.393; H 1.686 -0.382 3.371; H 2.193 -1.888 2.585; H 3.043 -0.373 2.226; C -2.488 1.809 1.182; O -1.511 0.974 0.655; H -2.536 2.751 0.626; H -2.279 2.038 2.232; H -3.468 1.327 1.125; C 1.611 1.687 -2.327; O 0.908 0.903 -1.421; H 1.586 1.231 -3.321; H 1.172 2.687 -2.398; H 2.657 1.790 -2.023"}}, {"species": "HCHO", "name": "formaldehyde", "formula": "CH2O", "smiles": "C=O", "spin": "singlet"}], "run_times": ["search over shapes, conformers and spins, with the learned potential OrbMol-v2, 3 runs (4 to 21 atoms): 12 to 115 s each on 4 vCPUs (AMD EPYC, Intel Xeon).", "PBE0-D3(BJ) relaxations and vibrations, in the DFT code, 2 runs (17 to 21 atoms): 176 to 233 s each on 8 vCPUs (AMD EPYC).", "single points in four functionals, with PBE0's charges and bond orders, in the DFT code, 3 runs (17 to 21 atoms): 104 to 182 s each on 8 vCPUs (AMD EPYC).", "PBE0-D3(BJ) relaxations and vibrations, in the DFT code (4 atoms): 8 s on 4 vCPUs (AMD EPYC).", "single points in four functionals, with PBE0's charges and bond orders, in the DFT code (4 atoms): 11 s on 4 vCPUs (AMD EPYC).", "PBE0 single points without and with spin–orbit coupling, in the DFT code, 2 runs (21 atoms): 18 to 23 s each on 8 vCPUs (AMD EPYC).", "CCSD(T) in a triple-zeta basis, and MP2 in a quadruple-zeta one, in the DFT code, 2 runs (21 atoms): 537 to 562 s each on 32 vCPUs (AMD EPYC).", "PBE0 single points without and with spin–orbit coupling, in the DFT code, 2 runs (4 to 17 atoms): 3 to 13 s each on 4 vCPUs (AMD EPYC).", "CCSD(T) in a triple-zeta basis, and MP2 in a quadruple-zeta one, in the DFT code (17 atoms): 329 s on 16 vCPUs (AMD EPYC).", "CCSD(T) in a triple-zeta basis, and MP2 in a quadruple-zeta one, in the DFT code (4 atoms): 4 s on 4 vCPUs (AMD EPYC).", "search for the saddle point, with the learned potential OrbMol-v2 (21 atoms): 671 s on 4 vCPUs (AMD EPYC).", "PBE0-D3(BJ) saddle search and vibrations, in the DFT code (21 atoms): 181 s on 8 vCPUs (AMD EPYC)."]}